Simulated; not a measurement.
{"formula": "GeSb4Te4", "space_group": "P-3m1", "property": "electric field gradients and quadrupole couplings", "method": {"name": "r²SCAN+rVV10", "program": "dft", "known_error": "In our tests on 74 crystals, 83 quadrupole couplings of various elements lay typically 10% from the measured ones, and within 25% four times in five, though small ones can be far off."}, "notes": ["The gradients are for atoms at rest. Vzz is the tensor's principal value of largest size. A coupling is the size of eQVzz/h, for the isotope's tabulated quadrupole moment Q (Stone, IAEA, INDC(NDS)-0833, 2021). A site's number counts its element's sites in the structure's order.", "Spin–orbit coupling is left out, which can move the gradients at and beside Sb and Te. In our tests it moved some heavy elements' by next to nothing, and Bi's in Bi₂Se₃ by over half."], "caution": "Some of these results are doubtful; see the notes after them.", "values": {"sites": {"Ge": {"Vzz_1e21_V_per_m2": 0.68, "asymmetry": 0.0, "isotope": "73Ge", "quadrupole_coupling_size_MHz": 3.21, "highest_NQR_line_MHz": 0.535}, "Sb1": {"Vzz_1e21_V_per_m2": 0.98, "asymmetry": 0.0, "Vzz_axis": "along c", "isotope": "121Sb", "quadrupole_coupling_size_MHz": 12.9, "highest_NQR_line_MHz": 3.86}, "Sb2": {"Vzz_1e21_V_per_m2": -5.59, "asymmetry": 0.0, "Vzz_axis": "along c", "isotope": "121Sb", "quadrupole_coupling_size_MHz": 73.4, "highest_NQR_line_MHz": 22.0}, "Te1": {"Vzz_1e21_V_per_m2": null}, "Te2": {"Vzz_1e21_V_per_m2": 4.77, "asymmetry": 0.0}}}, "structure": {"cell": {"a": 4.278, "c": 17.508}, "sites": [["Ge", "1a", 0, 0, 0], ["Sb", "2d", "1/3", "2/3", 0.2088], ["Sb", "2d", "1/3", "2/3", 0.5439], ["Te", "2c", 0, 0, 0.306], ["Te", "2d", "1/3", "2/3", 0.9049]], "relaxed_in": "r²SCAN+rVV10", "starting_structure": "a calculated one from the Materials Project"}, "ground_state": {"method": "r²SCAN+rVV10", "program": "dft", "energy_above_hull_meV_per_atom": 23, "magnetic_order": "none"}, "notes_on_the_results": {"notes": ["In 10²¹ V/m², Vzz comes out as −0.47 (asymmetry 0.00) at Te1. That isn't given as a value, since it changes much with the k-points.", "At Sb1, a coarser mesh of k-points changes the gradient by 17%.", "By Löwdin's projections, Sb1's p orbital along the axis of Vzz holds 0.92 electrons, and the two across it 0.94 each on average; Sb2's p orbital along the axis of Vzz holds 1.12 electrons, and the two across it 1.02 each on average. These counts move charge from anions to cations, so they compare only between sites with like neighbours, and to about 0.03 electron. In our tests an imbalance of under 0.2 electron followed the gradient poorly.", "At Ge and Te2, a coarser mesh of k-points may change the gradient by up to a quarter, or by 0.04 × 10²¹ V/m² where it is small.", "The remaining notes are on the crystal's structure and ground state.", "The ground state's bands, in r²SCAN+rVV10, touch or overlap only slightly, and that functional can close a real gap."]}, "run_times": {"this_property": ["r²SCAN+rVV10 single point with electric field gradients, 2 runs (9 atoms): 14 s (900 k-points) and 19 s (1,815 k-points) on 16 vCPUs (AMD EPYC).", "r²SCAN+rVV10 single point (9 atoms, 441 k-points): 12 s on 16 vCPUs (AMD EPYC).", "Together these used 12 vCPU-minutes."]}}